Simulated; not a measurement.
{"formula": "La3Ni2Zn2", "space_group": "C2/m", "property": "Bader charges", "method": {"name": "r²SCAN, with Bader's analysis of the density", "program": "our DFT code", "known_error": "In our tests on over 100 crystals, our DFT code's and VASP's mean charges of an element differed by 0.01 e in the median, and by about 0.3 e at most, in perchlorates, where our DFT code's match a calculation with all the electrons."}, "notes": ["Sites are numbered by element in the order of the structure's list, and are given only where an element's atoms differ by 0.05 e or more.", "A Bader charge is not an oxidation state: in a salt it's usually smaller, and in an alloy it also counts how the atoms share the space.", "Our own script averages the atoms' charges, and gives any maximum of the density on a bond between two like atoms of a non-metal or metalloid to those atoms.", "Electrons between the atoms, as in an electride, count as an atom's unless the density has a maximum there."], "values": {"mean_charges_e": {"La": 1.2, "Ni": -0.92, "Zn": -0.88}, "charges_of_unlike_sites_e": {"La1": 1.32, "La2": 1.14}, "mean_basin_volumes_Å3": {"La": 25.3, "Ni": 18.9, "Zn": 25.7}}, "structure": {"cell": {"a": 11.224, "b": 3.961, "c": 7.877, "beta": 109.42}, "sites": [["La", "2a", 0, 0, 0], ["La", "4i", 0.1934, 0, 0.6777], ["Ni", "4i", 0.3153, 0, 0.075], ["Zn", "4i", 0.4772, 0, 0.66]], "relaxed_in": "r²SCAN", "starting_structure": "a calculated one from the Alexandria database"}, "ground_state": {"method": "r²SCAN", "program": "our DFT code", "energy_above_hull_meV_per_atom": 11, "magnetic_order": "none"}, "run_times": {"this_property": ["Our DFT code, r²SCAN single point with Bader charges (7 atoms, 648 k-points): 19 s on 16 vCPUs (AMD EPYC)."]}}